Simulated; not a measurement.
{"formula": "GdY2Mg3Ru2Pt", "space_group": "Amm2", "property": "electric field gradients and quadrupole couplings", "method": {"name": "r²SCAN", "program": "dft", "known_error": "In our tests on 74 crystals, none a known magnet or with a U, 83 quadrupole couplings lay typically 10% from the measured ones, but small ones can be far off, and in four salts with nearly degenerate d orbitals Fe's Mössbauer splittings were mostly 1.6 to 3 times too large."}, "notes": ["Spin–orbit coupling is left out, which can move the gradients at and beside Gd and Pt. In our tests it moved some heavy elements' by next to nothing, and Bi's in Bi₂Se₃ by over half.", "The gradients are those of the magnetic state, whose order, uneven filling of the orbitals or slight distortion can give a site a gradient or an asymmetry that the structure's symmetry forbids.", "The remaining notes are on the crystal's structure and ground state.", "r²SCAN can choose the wrong magnetic order in a metal."], "caution": "Some of these results are doubtful; see the notes after them.", "values": {"sites": null}, "structure": {"cell": {"a": 4.061, "b": 12.565, "c": 7.285}, "sites": [["Gd", "2a", 0, 0, 0], ["Y", "4d", 0, 0.2088, 0.3737], ["Mg", "2b", 0.5, 0, 0.3374], ["Mg", "4e", 0.5, 0.1231, 0.7032], ["Ru", "4e", 0.5, 0.166, 0.0803], ["Pt", "2a", 0, 0, 0.5802]], "relaxed_in": "r²SCAN", "starting_structure": "a calculated one from the Open Quantum Materials Database"}, "ground_state": {"method": "r²SCAN", "program": "dft", "energy_above_hull_meV_per_atom": 0, "magnetic_order": "antiferromagnetic", "kind_of_order_is_decided_in_this_method": false}, "notes_on_the_results": {"notes": ["The gradients are for atoms at rest. Vzz is the tensor's principal value of largest size, in 10²¹ V/m², and η its asymmetry. A site's number counts its element's sites in the structure's order. None is given as a value, since a gradient at Pt didn't settle.", "The gradient at Pt didn't settle, since its Vzz of about +2.29 changes by 1.15 on a coarser mesh of k-points.", "Vzz at other sites: Gd +3.19, Y +2.71, Mg1 −0.59, Mg2 −0.66, Ru +3.19.", "At another element's site that isn't called unsure, a coarser mesh of k-points may change the gradient by up to a quarter, or by 0.04 × 10²¹ V/m² where it is small.", "The remaining notes are on the crystal's structure and ground state.", "The magnetic order is undecided, since the lowest states are too close to rank with confidence."]}, "run_times": {"this_property": ["r²SCAN single point with electric field gradients, 2 runs (18 atoms, spin-polarised, 800 eV cutoff): 5.5 min (240 k-points) and 20 min (504 k-points) on 16 vCPUs (Intel Xeon)."]}}